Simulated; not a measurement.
{"formula": "AuHfN", "space_group": "I4/mmm", "property": "plasma frequency and Fermi velocity", "method": {"name": "r²SCAN", "program": "The DFT code and BoltzTraP2 26.3.1", "known_error": "In our tests on 28 metals, its plasma frequencies missed the measured ones by 13% in the median and were mostly too high, most of all in the magnets Fe and FeSn, at 1.7 and 2.6 times the measured."}, "notes": ["BoltzTraP2 interpolated the bands from 3562 irreducible k-points. The sums over the Fermi surface are at 300 K, without spin–orbit coupling. The plasma frequency is Drude's, unscreened. All electrons are taken to have one mean free path λ, which isn't calculated. Correlations that make electrons heavier are left out."], "structure": {"cell": {"a": 3.866, "c": 12.982}, "sites": [["Au", "4c", 0, 0.5, 0], ["Hf", "4e", 0, 0, 0.1829], ["N", "4d", 0, 0.5, 0.25]], "relaxed_in": "r²SCAN", "starting_structure": "a calculated one from the Alexandria database"}, "values": {"plasma_frequency_eV": 4.34, "rms_fermi_velocity_1e5_m_per_s": 7.43, "resistivity_times_mean_free_path_1e-16_ohm_m2": 23.3, "lowest_plasma_frequency_eV": 2.19, "highest_plasma_frequency_eV": 5.09, "resistivity_times_mean_free_path_along_best_axis_1e-16_ohm_m2": 18.9, "resistivity_times_mean_free_path_along_worst_axis_1e-16_ohm_m2": 43.7}, "ground_state": {"method": "r²SCAN", "program": "dft", "energy_above_hull_meV_per_atom": 56, "magnetic_order": "none"}, "notes_on_the_results": {"notes": ["The plasma frequency is 5.09 eV in the ab plane and 2.19 along c, with a root mean square of 4.34. On their own k-mesh, these sums have 0.21 states per eV and atom at the Fermi level.", "The resistivity times λ is 18.9 × 10⁻¹⁶ Ω m² in the ab plane and 43.7 along c, with a harmonic mean of 23.3."]}, "run_times": {"this_property": ["r²SCAN single point with band energies, 6 runs (6 atoms, 512 k-points): from 18 s to 66 s (both of those: bands at 320 k-points) on 4 vCPUs (Intel Xeon), summing to 3.2 min.", "r²SCAN single point with band energies, 4 runs (6 atoms, 512 k-points): from 9 s (bands at 1,368 k-points) to 27 s (bands at 1,781 k-points) on 16 vCPUs, summing to 76 s.", "BoltzTraP2, band interpolation and Boltzmann transport, 4 runs (6 atoms, 3 bands): from 9 s (87 irreducible k-points) to 23 s (1,368 irreducible k-points) on 4 vCPUs (AMD EPYC), summing to 56 s.", "BoltzTraP2, band interpolation and Boltzmann transport (6 atoms, 3 bands, 3,562 irreducible k-points): 64 s on 32 vCPUs (AMD EPYC).", "Together these used 71 vCPU-minutes."]}}